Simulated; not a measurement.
{"formula": "Y5Ge2Bi2", "space_group": "Cmce", "property": "plasma frequency and Fermi velocity", "method": {"name": "r²SCAN+rVV10", "program": "The DFT code and BoltzTraP2 26.3.1", "known_error": "In our tests on 28 metals, its plasma frequencies missed the measured ones by 13% in the median and were mostly too high, most of all in the magnets Fe and FeSn, at 1.7 and 2.6 times the measured."}, "notes": ["BoltzTraP2 interpolated the bands from 620 irreducible k-points. The sums over the Fermi surface are at 300 K, without spin–orbit coupling. The plasma frequency is Drude's, unscreened. All electrons are taken to have one mean free path λ, which isn't calculated. Correlations that make electrons heavier are left out."], "values": {"plasma_frequency_eV": 1.76, "rms_fermi_velocity_1e5_m_per_s": 2.22, "resistivity_times_mean_free_path_1e-16_ohm_m2": 37.7, "lowest_plasma_frequency_eV": 1.27, "highest_plasma_frequency_eV": 1.98, "resistivity_times_mean_free_path_along_best_axis_1e-16_ohm_m2": 30.6, "resistivity_times_mean_free_path_along_worst_axis_1e-16_ohm_m2": 59.8}, "structure": {"cell": {"a": 15.25, "b": 7.982, "c": 7.998}, "sites": [["Y", "4a", 0, 0, 0], ["Y", "16g", 0.1238, 0.1604, 0.3396], ["Ge", "8f", 0, 0.1439, 0.6424], ["Bi", "8d", 0.2054, 0, 0]], "relaxed_in": "r²SCAN+rVV10", "starting_structure": "a calculated one from the Alexandria database"}, "ground_state": {"method": "r²SCAN+rVV10", "program": "dft", "energy_above_hull_meV_per_atom": 5, "magnetic_order": "none"}, "notes_on_the_results": {"notes": ["The plasma frequency is 1.98 eV along c, 1.93 along b and 1.27 along a, with a root mean square of 1.76. On their own k-mesh, these sums have 0.65 states per eV and atom at the Fermi level.", "The resistivity times λ is 30.6 × 10⁻¹⁶ Ω m² along c, 33.1 along b and 59.8 along a, with a harmonic mean of 37.7."]}, "run_times": {"this_property": ["r²SCAN+rVV10 single point with band energies, 7 runs (18 atoms, 90 k-points): from 17 s (bands at 36 k-points) to 86 s (bands at 320 k-points) on 16 vCPUs (AMD EPYC), summing to 6.3 min.", "BoltzTraP2, band interpolation and Boltzmann transport, 4 runs (18 atoms, 8 bands): from 2 s (36 irreducible k-points) to 4 s (620 irreducible k-points) on 4 vCPUs (Intel Xeon), summing to 11 s.", "Together these used 1.7 vCPU-hours."]}}